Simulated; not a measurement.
{"formula": "Cd3(BO3)2", "space_group": "Pnnm", "property": "dielectric response", "method": {"name": "r²SCAN perturbation theory, at 0 K", "program": "dft", "known_error": "In our tests against measurements, in r²SCAN, electronic permittivities of main-group and closed-shell compounds were typically 4% too high (65 crystals), and static ones under 20 were 4% off (85, mostly measured at room temperature)."}, "notes": ["The indices and the reflectance, at normal incidence, hold well below the gap and above the vibrations, and the polarisability is by Clausius and Mossotti's relation. A single permittivity is a mean over directions, and the single index and the reflectance follow from the mean electronic permittivity. The principal indices are listed lowest first, and the birefringence is their spread.", "Tensors have x along a and y in the plane of a and b, and a Born tensor is that of the atom at its site's listed position, with a row for each direction of the field. An element's sites are numbered in the structure's order.", "The listed frequencies are harmonic, at Γ and transverse, with each degenerate set given once. Stability away from Γ wasn't calculated.", "The remaining notes are on the crystal's structure and ground state.", "The gap of an oxide of Zn, Cd, In or tetravalent Sn in r²SCAN is often half the real one."], "structure": {"cell": {"a": 4.789, "b": 5.994, "c": 9.033}, "sites": [["Cd", "2a", 0, 0, 0], ["Cd", "4f", 0, 0.5, 0.1886], ["B", "4g", 0.4655, 0.2594, 0], ["O", "4g", 0.2576, 0.6803, 0], ["O", "8h", 0.1793, 0.7179, 0.3692]], "relaxed_in": "r²SCAN", "starting_structure": "a measured one from the Crystallography Open Database"}, "values": {"static_permittivity": 9.54, "electronic_permittivity": 3.51, "ionic_permittivity": 6.04, "refractive_index": 1.87, "principal_refractive_indices": [1.856, 1.866, 1.895], "birefringence": 0.038, "reflectance_below_the_gap": 0.092, "electronic_polarisability_Å3_per_formula_unit": 14.1, "static_permittivity_tensor": [[9.62, 0, 0], [0, 8.72, 0], [0, 0, 10.3]], "electronic_permittivity_tensor": [[3.59, 0, 0], [0, 3.45, 0], [0, 0, 3.48]], "born_charges_e": [{"site": "Cd1", "mean": 2.33, "tensor": [[2.59, 0.14, 0], [0.14, 2.64, 0], [0, 0, 1.77]]}, {"site": "Cd2", "mean": 2.47, "tensor": [[2.28, 0.05, 0], [-0.04, 2.48, 0], [0, 0, 2.65]]}, {"site": "B", "mean": 2.11, "tensor": [[2.9, 0.68, 0], [0.7, 0.96, 0], [0, 0, 2.47]]}, {"site": "O1", "mean": -1.95, "tensor": [[-2.78, -0.27, 0], [-0.27, -1.73, 0], [0, 0, -1.34]]}, {"site": "O2", "mean": -1.9, "tensor": [[-1.85, -0.01, 0.35], [0.04, -1.52, -0.19], [0.32, -0.14, -2.33]]}], "infrared_active_frequencies_cm-1": [77, 86, 89, 109, 111, 154, 171, 222, 251, 252, 252, 259, 277, 348, 354, 420, 571, 608, 610, 696, 697, 894, 896, 1149, 1230, 1250], "permittivity_that_each_adds": [0.21, 0.63, 0.19, 0.2, 0.0, 0.26, 0.0, 1.38, 0.02, 1.09, 0.19, 1.15, 0.05, 0.01, 0.01, 0.01, 0.01, 0.01, 0.02, 0.12, 0.01, 0.0, 0.0, 0.22, 0.24, 0.02], "other_optical_frequencies_cm-1": [65, 79, 82, 100, 117, 124, 141, 158, 181, 210, 216, 228, 236, 237, 239, 270, 281, 296, 311, 335, 336, 360, 362, 546, 559, 562, 629, 633, 757, 757, 908, 909, 1136, 1152, 1224, 1239, 1252], "highest_polar_longitudinal_frequency_cm-1": 1353}, "ground_state": {"method": "r²SCAN", "program": "dft", "energy_above_hull_meV_per_atom": 0, "magnetic_order": "none"}, "notes_on_the_results": {"notes": ["Of the 6.04 that the ions add to the mean permittivity, 1.38 comes from the vibration at 222 cm⁻¹ (kinetic energy 57% O and 33% Cd), 1.15 from that at 259 cm⁻¹ (54% O and 37% Cd) and 1.09 from that at 252 cm⁻¹ (50% O, 37% Cd and 13% B). The lowest vibration that adds 0.1 or more is at 77 cm⁻¹ (69% Cd and 26% O), and adds 0.21. The polar vibrations' mean frequency, weighted by what each adds and taken over inverse squares, is 159 cm⁻¹.", "The lowest optical vibration's kinetic energy is 96% Cd, and the highest one's 71% B and 29% O.", "The structure's symmetry forbids piezoelectricity."]}, "run_times": {"this_property": ["r²SCAN DFPT Γ-point phonons, permittivity and Born charges with their ground state (22 atoms, 72 k-points, further k-points of its own for the field's response): 86 s on 16 vCPUs (AMD EPYC)."]}}